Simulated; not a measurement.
{"formula": "Ca5As4P4", "space_group": "C2/m", "property": "band gap under pressure", "method": {"name": "r²SCAN, from cells of slightly less and more volume with the shape and atoms relaxed, at 0 K", "program": "dft", "known_error": "In our tests of r²SCAN on nine mostly stiff crystals without moments, the gap's dE/d ln V was on average 1.0 eV from the measured one and its dE/dP 7 meV per GPa, though a soft crystal's error per GPa can be many times that."}, "notes": ["The remaining notes are on the crystal's structure and ground state.", "The gap in r²SCAN is typically 20 to 30% too narrow, by our tests."], "structure": {"cell": {"a": 7.038, "b": 12.196, "c": 7.623, "beta": 108.37}, "sites": [["Ca", "2a", 0, 0, 0], ["Ca", "4g", 0, 0.3297, 0], ["Ca", "4h", 0, 0.1619, 0.5], ["As", "8j", 0.2349, 0.3439, 0.7406], ["P", "4i", 0.279, 0, 0.7402], ["P", "4i", 0.454, 0, 0.3394]], "relaxed_in": "r²SCAN", "starting_structure": "a calculated one, made by putting other elements into a structure from the Materials Project or the Crystallography Open Database and relaxing it with the learned potential PET-OMat"}, "values": {"gap_slope_with_pressure_meV_per_GPa": -26.7, "gap_slope_with_log_volume_eV": 1.37, "least_direct_gap_slope_with_log_volume_eV": 1.54, "hydrostatic_bulk_modulus_GPa": 51.2}, "ground_state": {"method": "r²SCAN", "program": "dft", "energy_above_hull_meV_per_atom": 0, "band_gap_eV": 1.27, "magnetic_order": "none"}, "notes_on_the_results": {"notes": ["With 2% less and more volume (steps of 0.02 in ln V), and the shape and atoms relaxed, the pressure changes by +1.07 and −0.98 GPa, which is a bulk modulus of 51.2 GPa. Each 1% of volume changes a by 0.33%, b by 0.33% and c by 0.35%, and the angles too.", "The r²SCAN gap changes by −28 meV when squeezed and by +26 meV when stretched, so dE/d ln V is 1.37 eV and dE/dP is −26.7 meV per GPa.", "The least direct gap changes by −32 meV when squeezed and by +30 meV when stretched, so its dE/d ln V is 1.54 eV and its dE/dP is −30.1 meV per GPa."]}, "run_times": {"this_property": ["r²SCAN relaxation in a fixed cell, 7 runs (13 atoms, 135 k-points): from 15 s (3 steps) to 25 s (4 steps) on 16 vCPUs (AMD EPYC), summing to 2.6 min.", "r²SCAN single point with band energies (13 atoms, 40 k-points, bands at 48 k-points): 8 s on 16 vCPUs (AMD EPYC).", "r²SCAN single point with band energies, 2 runs (13 atoms, 40 k-points, bands at 29 k-points): 15 to 17 s each on 4 vCPUs (AMD EPYC).", "Together these used 46 vCPU-minutes."]}}